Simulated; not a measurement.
{"formula": "Ac2PuH8", "space_group": "Immm", "property": "magnetic ground state among collinear orders", "method": {"name": "r²SCAN", "program": "dft", "known_error": "On compounds of Ce, Yb and the actinides in our tests, it told rightly whether a magnet has a net moment or is an antiferromagnet in 29 of 41, and gave moments to 30 of 43 that have no magnetic order."}, "notes": ["The moments are spins alone, and a site's is that within a sphere whose radius is about 0.4 of its atom's shortest bond.", "The values with spin–orbit coupling rest on a further run, with no atom moved and the spins started along c. All the others leave it out. A small change in an actinide's spin doesn't show that the coupling matters little.", "A partly filled 5f shell has several states in r²SCAN, and a calculation can end in one that is up to 0.1 eV per atom above the lowest, with another gap and another ranking of the magnetic orders.", "The moments on plutonium are the spins alone, without the orbital moment, which opposes the spin and is usually as large or larger. The real moments on plutonium, and their order, may be quite different, or they may vanish. With five 5f electrons plutonium's real moment is about 1 μB at most, and with six it is zero, so a larger spin here doesn't mean a larger real moment.", "The fillings of the 5f orbitals in these states weren't compared, so some of the difference between them may not be a coupling of the spins.", "r²SCAN puts the filled 5f levels of plutonium too high and the empty ones too low, so the real gap may be much wider than r²SCAN's.", "With spin–orbit coupling a gap in r²SCAN is usually too narrow, so it needn't be nearer the real one than the gap without."], "caution": "Some of these results are doubtful; see the notes after them.", "structure": {"cell": {"a": 4.079, "b": 5.623, "c": 12.129}, "sites": [["Ac", "4i", 0, 0, 0.3294], ["Pu", "2a", 0, 0, 0], ["H", "4h", 0, 0.2561, 0.5], ["H", "4j", 0.5, 0, 0.1733], ["H", "8l", 0, 0.2523, 0.1515]], "relaxed_in": "r²SCAN", "starting_structure": "a calculated one from the Alexandria database"}, "values": {"magnetic_order": "antiferromagnetic", "kind_of_order_is_decided_in_this_method": true, "net_moment_μB_per_formula_unit": 0.0, "site_moments_μB": {"Pu": [4.59, -4.59]}, "with_spin_orbit": {"sizes_of_spin_moments_μB": {"Pu": 4.39}}, "without_it_on_the_same_k_points": {"sizes_of_spin_moments_μB": {"Pu": 4.59}}, "list_of_orders": [{"order": "the ground state's order (spins opposed in none of the Pu–Pu pairs at 4.09 Å, all at 5.61 Å and half at 7.01 Å)", "energy_meV_per_magnetic_atom": -41}, {"order": "parallel spins", "energy_meV_per_magnetic_atom": 0}, {"order": "spins opposed in none of the Pu–Pu pairs at 4.09 Å, none at 5.61 Å and all at 7.01 Å", "energy_meV_per_magnetic_atom": 4.8}, {"order": "spins opposed in all of the Pu–Pu pairs at 4.09 Å, all at 5.61 Å and half at 7.01 Å", "energy_meV_per_magnetic_atom": 16.6}]}, "ground_state": {"method": "r²SCAN", "program": "dft", "energy_above_hull_meV_per_atom": 37}, "notes_on_the_results": {"notes": ["By their coarse meshes of k-points, the list's energies can be several meV off.", "Spins are parallel out to 4.08 Å, and opposed in all of the Pu–Pu pairs at 5.62 Å and in all at 6.95 Å. The spins form alternating (011) layers, 5.1 Å apart.", "This is the lowest state found from five collinear starts. The list's distances and energies, per Pu, are from rougher runs with fewer k-points, on the structure relaxed from parallel spins. With the two compared states relaxed and with the full k-points, this state lies 43 meV per Pu below parallel spins. The list leaves out further states, from +26 up."]}}